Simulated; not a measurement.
{"formula": "RbVO3", "space_group": "Pbcm", "property": "band gap", "method": {"name": "HSE06, without phonons or spin–orbit coupling, but for the values that name the coupling", "program": "dft"}, "notes": ["HSE06's band edges were sought on its k-mesh, at points where the ground state's bands lie at or near their edges, and where its own levels pointed to a narrower gap. So a place that symmetry doesn't fix is usually taken from those bands, and is only rough.", "Coordinates of k are in the reciprocal axes of the conventional cell."], "caution": "The crystal's structure or ground state is in some doubt; see the notes after the results.", "values": {"band_gap_eV": 4.68, "gap_type": "indirect", "valence_top_at": "near k = (0.5, 0, 0.37)", "conduction_bottom_at": "zone-boundary point k = (0.5, 0, 0)", "least_direct_gap_eV": 4.72, "least_direct_gap_at": "zone-boundary point k = (0.5, 0, 0)", "band_gap_with_spin_orbit_eV": 4.68}, "measured": ["Measured: band gap 3.1 eV (powder, 295 K, diffuse reflectance)."], "structure": {"cell": {"a": 5.303, "b": 11.381, "c": 5.702}, "sites": [["Rb", "4d", 0.068, 0.1009, 0.25], ["V", "4d", 0.4666, 0.8346, 0.25], ["O", "4c", 0.4318, 0.25, 0], ["O", "4d", 0.1579, 0.8497, 0.25], ["O", "4d", 0.3975, 0.4633, 0.25]], "relaxed_in": "r²SCAN", "starting_structure": "a measured one from the Crystallography Open Database"}, "ground_state": {"method": "r²SCAN", "program": "dft", "energy_above_hull_meV_per_atom": 0, "band_gap_eV": 3.45, "magnetic_order": "none"}, "notes_on_the_results": {"notes": ["Spin–orbit coupling doesn't change the gap in r²SCAN on this structure, and so is taken not to change HSE06's.", "The remaining notes are on the crystal's structure and ground state.", "Learned potentials relaxed some other structures of this formula and put them higher, and DFT didn't calculate them, so one may still be lower."], "on_the_method": {"known_error": "In our tests on 35 oxides of early transition metals to which it gave over 4 eV, HSE06's gap was always wider than the measured one, mostly an edge of absorption, by 1.0 eV on average."}}, "run_times": {"this_property": ["HSE06 single point with band energies (20 atoms, 18 k-points, bands at 9 k-points): 28 s on 16 vCPUs (AMD EPYC).", "r²SCAN+SOC single point with band energies (20 atoms, 24 k-points, with a search for the band edges over many further k-points): 17 s on 16 vCPUs (AMD EPYC).", "Together these used 12 vCPU-minutes.", "Of these, the runs added for a study of the band edges with spin–orbit coupling (methods run: r²SCAN+SOC) used 4.5 vCPU-minutes.", "A calculation may also rest on runs that weren't added for it."]}}